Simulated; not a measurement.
{"formula": "NbMnGe", "space_group": "P-62m", "property": "surface energy and work function", "of": {"face": "(0 0 0 1)", "terminations": ["Nb3Ge, with Mn3Ge2 at 1.81 Å beneath it as cut", "Mn3Ge2, with Nb3Ge at 1.81 Å beneath it as cut"]}, "method": {"name": "r²SCAN on a slab", "program": "dft", "known_error": "In our r²SCAN tests on four faces of Fe and Ni, work functions were 0.25 to 1.0 eV too low, and Fe's mean surface energy matched measurement; other magnets' are untested."}, "notes": ["The slab was started in the crystal's magnetic order, and no other was tried at the face.", "The surface stress is rough: in our test on one face of a metal, it went from 0.8 to 1.9 N/m with the mesh and the thickness.", "The moments are sizes, for each element's outermost atoms, however deep those lie. Each is within a sphere whose radius is about 0.4 of its atom's shortest bond, so a change in that bond at the face changes the value by that alone.", "The cut breaks 23.5 Nb–Mn (2.87 to 3.02 Å), 15.7 Nb–Ge (2.70 to 2.71 Å) and 7.8 Mn–Ge (2.46 Å) bonds per nm², for the two new faces together.", "The slab's two sides differ, so its energy and stress are their means, and any pair of numbers is in the order of the terminations.", "The slab is bare and stoichiometric. A learned potential (PET-OMat) chose its cut and starting positions, from which r²SCAN relaxed it, with its middle held. A reconstruction may have been missed, and no other thickness was tried.", "The remaining notes are on the crystal's structure and ground state.", "A non-collinear magnetic order, of which none was calculated, may be lower.", "r²SCAN can give a metal moments that are too large, or that the real one lacks, and can choose the wrong order.", "r²SCAN's large moments on Mn made several metals' volumes over 5% too large in our tests."], "caution": "The crystal's structure or ground state is in some doubt; see the notes after the results.", "structure": {"cell": {"a": 6.649, "c": 3.618}, "sites": [["Nb", "3f", 0.4113, 0, 0], ["Mn", "3g", 0.7486, 0, 0.5], ["Ge", "1a", 0, 0, 0], ["Ge", "2d", "1/3", "2/3", 0.5]], "relaxed_in": "r²SCAN", "starting_structure": "a measured one from the Crystallography Open Database", "slab": {"atoms": 54, "thickness_A": 10.9, "surface_cell": {"a": 6.64, "b": 11.53, "gamma": 90.0}}}, "values": {"mean_surface_energy_J_per_m2": 2.21, "work_function_eV": [3.85, 4.19], "mean_tensile_surface_stress_averaged_over_directions_N_per_m": 1.4, "outer_atoms_move_out_from_slab_middle_A": [{"Nb": -0.21, "Ge": 0.31}, {"Mn": 0.02, "Ge": -0.01}], "moment_within_spheres_of_topmost_atoms_μB": [{"Mn": 3.2}, {"Mn": 3.72}], "their_moment_within_spheres_in_the_crystal_μB": [{"Mn": 3.27}, {"Mn": 3.27}]}, "ground_state": {"method": "r²SCAN", "program": "dft", "energy_above_hull_meV_per_atom": 0, "magnetic_order": "antiferromagnetic"}, "notes_on_the_results": {"notes": ["The remaining notes are on the crystal's structure and ground state.", "In its magnetic order, a distortion shifts atoms by up to 0.02 Å, which is averaged out in the structure that is given."]}, "run_times": {"this_property": ["The learned potential PET-OMat, first guess at the structure, which DFT may not use (18 atoms): 11 s on 4 vCPUs (Intel Xeon).", "The learned potential PET-OMat, screening and relaxations of candidate slabs, 3 runs (at most 96 atoms): from 47 s (1 face) to 3.0 min (8 faces) on 16 vCPUs, summing to 4.7 min.", "r²SCAN relaxation in a fixed cell (90 atoms, 16 k-points, spin-polarised, cell with vacuum, 6 steps): 15 s on one H100 GPU.", "r²SCAN relaxation in a fixed cell, 3 runs (spin-polarised, cell with vacuum): from 2.5 min (18 atoms, 60 k-points, 5 steps) to 5.3 min (54 atoms, 24 k-points, 6 steps) on 16 vCPUs (AMD EPYC), summing to 11 min.", "r²SCAN single point (90 atoms, 30 k-points, spin-polarised, cell with vacuum): 11 s on one H100 GPU.", "r²SCAN single point (18 atoms, 810 k-points, spin-polarised): 5.4 min on 4 vCPUs (Intel Xeon 6975P-C).", "r²SCAN single point, 6 runs (spin-polarised): from 70 s (18 atoms, 810 k-points) to 5.8 min (54 atoms, 45 k-points, cell with vacuum) on 16 vCPUs (AMD EPYC), summing to 16 min.", "Together these used 8.8 vCPU-hours and 26 s of an H100.", "These runs were for 4 cuts of its faces together."]}}